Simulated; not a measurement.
{"formula": "Zr8NiCu3", "space_group": "P4/mmm", "property": "optical response and colour of a metal", "method": {"name": "r²SCAN", "program": "dft", "known_error": "In our tests on 21 metals, its reflectance near 633 nm missed the measured one by 4 percentage points in the median, but by 19 to 28 in copper, TiN and AuAl₂, and in an earlier test by 38 in VN."}, "notes": ["The spectrum is that of independent particles, without local fields or spin–orbit coupling. The free electrons' damping isn't calculated, but taken as 0.1 eV. The transitions between bands are smeared by 0.1 eV, and their lifetimes, which would smooth peaks and dips, are left out.", "A reflectance is a flat surface's at normal incidence, and the colour is that of its mirror reflection in daylight. They and ε are means over polarisations. The film is free-standing and has that mean ε, and the sunlight is AM1.5G. The sphere is far smaller than the wavelength, and a value for a range is a mean over photon energy. The dip is the lowest clear local minimum from 390 to 750 nm, and its place is only rough.", "r²SCAN puts the filled d bands of Cu too high, so any transitions from them begin too low, in a true metal by some tenths of an eV.", "The lowest plasmon is taken as the first energy at which ε₁ rises through zero with an ε₂ under 2, or under 5 if that zero is sharp. The strongest peak of energy loss can lie far higher. Over 8 eV ε₁ often grazes zero, so the plasmon can be many eV wide, and another zero could have counted. Its energy hasn't been tested against measurement."], "values": {"unscreened_plasma_energy_of_free_electrons_eV": 3.61, "least_unscreened_plasma_energy_over_polarisations_eV": 3.04, "polarisation_of_plasmon_and_onset": "across c", "lowest_plasmon_eV": 15.72, "interband_onset_eV": null, "reflectance_percent": {"450 nm": 60, "550 nm": 58, "633 nm": 57, "650 nm": 58}, "permittivity_at_633_nm": {"ε1": -1.8, "ε2": 22}, "dip_in_reflectance": {"wavelength_nm": 600, "reflectance_percent": 56}, "interband_ε2": {"0.5 eV": 65, "0.75 eV": 57, "1 eV": 45, "1.25 eV": 38, "1.5 eV": 32, "2 eV": 22, "3 eV": 13, "5 eV": 9.6}, "plasmonic_quality_−ε1/ε2_at_633_nm": 0.08, "colour_CIELAB": {"L*": 81, "a*": -2, "b*": -2, "C*": 3}, "sunlight_absorbed_by_an_opaque_piece_percent": 38, "daylight_through_a_10_nm_film_percent": 18, "width_of_hyperbolic_range_eV": 0.0, "absorption_of_a_small_sphere_in_water_um2_per_um3": {"400 to 700 nm": 14, "700 to 1350 nm": 4.3}, "mean_interband_ε2_from_800_to_2500_nm": 47}, "structure": {"cell": {"a": 3.218, "c": 22.134}, "sites": [["Zr", "2g", 0, 0, 0.1691], ["Zr", "2g", 0, 0, 0.3252], ["Zr", "2h", 0.5, 0.5, 0.0728], ["Zr", "2h", 0.5, 0.5, 0.4222], ["Ni", "1a", 0, 0, 0], ["Cu", "1b", 0, 0, 0.5], ["Cu", "2h", 0.5, 0.5, 0.2467]], "relaxed_in": "r²SCAN", "starting_structure": "a guess, made by putting other elements into another crystal's structure, and relaxing or resizing it with learned potentials"}, "ground_state": {"method": "r²SCAN", "program": "dft", "energy_above_hull_meV_per_atom": 15, "magnetic_order": "none"}, "notes_on_the_results": {"notes": ["The free electrons' plasma energy is 3.61 eV (3.9 across c and 3.0 along c). The plasmon is given for light polarised across c, where the crystal conducts best. That polarisation's ε₁ first rises through zero at 1.82 eV, but with an ε₂ of 22 that is too damped to count as a plasmon. The lowest zero that is sharp, or has little loss, is the plasmon at 15.72 eV.", "For light polarised across c, the ε₂ of the transitions between bands is already over 1 at 0.3 eV, the lowest energy that is looked at, so no onset is given. A clear window, in which it stays under 1 just above the plasmon, is looked for only where the plasmon lies under 5 eV.", "At 633 nm, by axis, ε is 2.4 + 21i across c and −10 + 23i along c. Depending on the polarisation, it reflects 53% across c and 65% along c, a contrast of 12 points.", "The absorption of a small sphere of it in water has no strong, clear peak between 0.5 and 5 eV, but rises to 54 μm² per μm³ by 5 eV. The sphere's plasmon needs ε₁ near −3.5 and a small ε₂.", "From 3.83 eV to 4.41 eV, ε₁ is negative for one polarisation and positive for another, and that is the widest of several such stretches. But to count as hyperbolic it has to be larger in size than ε₂ in both, and no such range is 0.05 eV wide. Within that stretch it comes nearest at 3.96 eV, where ε is −1.8 + 11i across c and 0.60 + 9.1i along c."]}, "run_times": {"this_property": ["r²SCAN single point with independent-particle optics (12 atoms, 256 k-points, 64-point k-mesh for the optics, 200 bands, k·p interpolation between the k-points): 2.1 min on 4 vCPUs (AMD EPYC)."]}}